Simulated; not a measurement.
{"formula": "BaSr3Ni", "space_group": "I4mm", "property": "plasma frequency and Fermi velocity", "method": {"name": "r²SCAN+rVV10", "program": "The DFT code and BoltzTraP2 26.3.1", "known_error": "In our tests on 28 metals, its plasma frequencies missed the measured ones by 13% in the median and were mostly too high, most of all in the magnets Fe and FeSn, at 1.7 and 2.6 times the measured."}, "notes": ["BoltzTraP2 interpolated the bands from 1590 irreducible k-points. The sums over the Fermi surface are at 300 K, without spin–orbit coupling. The plasma frequency is Drude's, unscreened. All electrons are taken to have one mean free path λ, which isn't calculated. Correlations that make electrons heavier are left out."], "values": {"plasma_frequency_eV": 1.57, "rms_fermi_velocity_1e5_m_per_s": 2.45, "resistivity_times_mean_free_path_1e-16_ohm_m2": 55.0, "lowest_plasma_frequency_eV": 1.48, "highest_plasma_frequency_eV": 1.73, "resistivity_times_mean_free_path_along_best_axis_1e-16_ohm_m2": 44.9, "resistivity_times_mean_free_path_along_worst_axis_1e-16_ohm_m2": 62.0}, "structure": {"cell": {"a": 6.018, "c": 12.435}, "sites": [["Ba", "2a", 0, 0, 0], ["Sr", "2a", 0, 0, 0.4714], ["Sr", "4b", 0, 0.5, 0.2358], ["Ni", "2a", 0, 0, 0.2356]], "relaxed_in": "r²SCAN+rVV10", "starting_structure": "a calculated one from the Open Quantum Materials Database"}, "ground_state": {"method": "r²SCAN+rVV10", "program": "dft", "energy_above_hull_meV_per_atom": 55, "magnetic_order": "none"}, "notes_on_the_results": {"notes": ["The plasma frequency is 1.48 eV in the ab plane and 1.73 along c, with a root mean square of 1.57. On their own k-mesh, these sums have 0.71 states per eV and atom at the Fermi level.", "The resistivity times λ is 62.0 × 10⁻¹⁶ Ω m² in the ab plane and 44.9 along c, with a harmonic mean of 55.0."]}, "run_times": {"this_property": ["r²SCAN+rVV10 single point with band energies, 2 runs (5 atoms, 200 k-points): 17 s (bands at 46 k-points) and 25 s (bands at 100 k-points) on 4 vCPUs (AMD EPYC).", "r²SCAN+rVV10 single point with band energies, 7 runs (5 atoms, 200 k-points): from 11 s (bands at 288 k-points) to 37 s (bands at 1,590 k-points) on 16 vCPUs (AMD EPYC), summing to 2.1 min.", "BoltzTraP2, band interpolation and Boltzmann transport, 5 runs (5 atoms): from 2 s (4 bands, 46 irreducible k-points) to 14 s (5 bands, 1,590 irreducible k-points) on 4 vCPUs (AMD EPYC), summing to 26 s.", "Together these used 38 vCPU-minutes."]}}